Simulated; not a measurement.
{"formula": "CuMnS2", "space_group": "Cm", "property": "electric field gradients and quadrupole couplings", "method": {"name": "r²SCAN", "program": "dft", "known_error": "In our tests on 74 crystals, none a known magnet or with a U, 83 quadrupole couplings lay typically 10% from the measured ones, but small ones can be far off, and in four salts with nearly degenerate d orbitals Fe's Mössbauer splittings were mostly 1.6 to 3 times too large."}, "notes": ["The gradients are for atoms at rest. Vzz is the tensor's principal value of largest size. A coupling is the size of eQVzz/h, for the isotope's tabulated quadrupole moment Q (Stone, IAEA, INDC(NDS)-0833, 2021). A site's number counts its element's sites in the structure's order.", "The gradients are those of the magnetic state, whose order, uneven filling of the orbitals or slight distortion can give a site a gradient or an asymmetry that the structure's symmetry forbids. Where it makes a site's atoms differ, the largest is given. An NQR line leaves out the hyperfine field of that order, which would split it.", "The remaining notes are on the crystal's structure and ground state.", "Another structure of this formula, one from OQMD in space group I-42d, lies 78 meV per atom below the crystal.", "Without a U, r²SCAN can turn an insulating sulfide or selenide with moments into a metal, as r²SCAN did GaV₄S₈ in our tests, though most such metals had no gap in HSE06 either.", "r²SCAN can give a metal moments that are too large, or that the real one lacks, and can choose the wrong order."], "caution": "Some of these results are doubtful; see the notes after them.", "structure": {"cell": {"a": 14.789, "b": 3.549, "c": 5.836, "beta": 97.87}, "sites": [["Cu", "2a", 0, 0, 0], ["Cu", "2a", 0.0982, 0, 0.4067], ["Mn", "2a", 0.3647, 0, 0.0756], ["Mn", "2a", 0.7016, 0, 0.997], ["S", "2a", 0.1187, 0, 0.7919], ["S", "2a", 0.2389, 0, 0.2725], ["S", "2a", 0.5066, 0, 0.2791], ["S", "2a", 0.8491, 0, 0.8208]], "relaxed_in": "r²SCAN", "starting_structure": "a calculated one from the Alexandria database"}, "values": {"sites": {"Cu1": {"Vzz_1e21_V_per_m2": -5.76, "asymmetry": 0.19, "Vzz_axis": "towards a neighbouring S", "isotope": "63Cu", "quadrupole_coupling_size_MHz": 30.7, "highest_NQR_line_MHz": 15.4}, "Cu2": {"Vzz_1e21_V_per_m2": 1.81, "asymmetry": 0.76, "Vzz_axis": "along b", "isotope": "63Cu", "quadrupole_coupling_size_MHz": 9.63, "highest_NQR_line_MHz": 5.26}, "Mn1": {"Vzz_1e21_V_per_m2": -1.92, "asymmetry": 0.3, "isotope": "55Mn", "quadrupole_coupling_size_MHz": 15.3, "highest_NQR_line_MHz": 4.51}, "Mn2": {"Vzz_1e21_V_per_m2": -1.57, "asymmetry": 0.61, "isotope": "55Mn", "quadrupole_coupling_size_MHz": 12.6, "highest_NQR_line_MHz": 3.54}, "S1": {"Vzz_1e21_V_per_m2": -3.64, "asymmetry": 0.73, "isotope": "33S", "quadrupole_coupling_size_MHz": 6.1, "highest_NQR_line_MHz": 3.31}, "S2": {"Vzz_1e21_V_per_m2": -2.31, "asymmetry": 0.1, "isotope": "33S", "quadrupole_coupling_size_MHz": 3.87, "highest_NQR_line_MHz": 1.94}, "S3": {"Vzz_1e21_V_per_m2": -5.76, "asymmetry": 0.29, "isotope": "33S", "quadrupole_coupling_size_MHz": 9.67, "highest_NQR_line_MHz": 4.9}, "S4": {"Vzz_1e21_V_per_m2": 3.3, "asymmetry": 0.96, "isotope": "33S", "quadrupole_coupling_size_MHz": 5.54, "highest_NQR_line_MHz": 3.16}}}, "ground_state": {"method": "r²SCAN", "program": "dft", "energy_above_hull_meV_per_atom": 92, "magnetic_order": "antiferromagnetic"}, "notes_on_the_results": {"notes": ["By Löwdin's projections, Cu1's d orbitals hold 9.72 electrons, and dxy + dx²−y² − (dxz + dyz)/2 − dz² is −0.04, with z along the axis of Vzz; Cu2's d orbitals hold 9.69 electrons, and dxy + dx²−y² − (dxz + dyz)/2 − dz² is −0.01, with z along the axis of Vzz. These counts move charge from anions to cations, so they compare only between sites with like neighbours, and to about 0.03 electron. A positive imbalance makes Vzz more positive, but uneven p orbitals, which aren't counted, often outweigh it.", "At Mn1, Mn2, S1, S2, S3 and S4, a coarser mesh of k-points may change the gradient by up to a quarter, or by 0.04 × 10²¹ V/m² where it is small.", "Where the asymmetry is near 1, Vzz's sign and axis say little.", "The remaining notes are on the crystal's structure and ground state.", "The crystal's relaxation began in space group P1 with 8 atoms in the primitive cell, and ended within 0.03 Å of the higher symmetry of space group Cm."]}, "run_times": {"this_property": ["r²SCAN single point with electric field gradients, 2 runs (16 atoms, spin-polarised): 3.8 min (336 k-points) and 7.9 min (720 k-points) on 16 vCPUs (Intel Xeon).", "r²SCAN single point (16 atoms, 336 k-points, spin-polarised): 4.3 min on 16 vCPUs (Intel Xeon).", "Together these used 4.3 vCPU-hours."]}}